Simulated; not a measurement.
{"formula": "Ca2Ni3Si2", "space_group": "Pmma", "property": "Bader charges", "method": {"name": "r²SCAN, with Bader's analysis of the density", "program": "our DFT code", "known_error": "In our tests on over 100 crystals, our DFT code's and VASP's mean charges of an element differed by 0.01 e in the median, and by about 0.3 e at most, in perchlorates, where our DFT code's match a calculation with all the electrons."}, "notes": ["Sites are numbered by element in the order of the structure's list, and are given only where an element's atoms differ by 0.05 e or more.", "A Bader charge is not an oxidation state: in a salt it's usually smaller, and in an alloy it also counts how the atoms share the space.", "Our own script averages the atoms' charges, and gives any maximum of the density on a bond between two like atoms of a non-metal or metalloid to those atoms.", "Electrons between the atoms, as in an electride, count as an atom's unless the density has a maximum there."], "values": {"mean_charges_e": {"Ca": 1.35, "Ni": -0.58, "Si": -0.49}, "charges_of_unlike_sites_e": {"Ca1": 1.38, "Ca2": 1.33, "Ni1": -0.35, "Ni2": -0.69, "Si1": -0.22, "Si2": -0.76}, "mean_basin_volumes_Å3": {"Ca": 14.3, "Ni": 15.5, "Si": 22.6}}, "structure": {"cell": {"a": 8.977, "b": 3.88, "c": 6.913}, "sites": [["Ca", "2a", 0, 0, 0], ["Ca", "2f", 0.25, 0.5, 0.3249], ["Ni", "2e", 0.25, 0, 0.6784], ["Ni", "4j", 0.0715, 0.5, 0.6508], ["Si", "2c", 0, 0, 0.5], ["Si", "2f", 0.25, 0.5, 0.8788]], "relaxed_in": "r²SCAN", "starting_structure": "a calculated one, made by putting other elements into a structure from the Materials Project or the Crystallography Open Database and relaxing it with the learned potential PET-OMat"}, "ground_state": {"method": "r²SCAN", "program": "our DFT code", "energy_above_hull_meV_per_atom": 8, "magnetic_order": "none"}, "run_times": {"this_property": ["Our DFT code, r²SCAN single point with Bader charges (14 atoms, 360 k-points): 20 s on 16 vCPUs (AMD EPYC)."]}}